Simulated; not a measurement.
{"material": "amorphous GeZnO₃ on 4H-SiC", "family": "amorphous insulators on GaN and silicon carbide", "design": {"channel": "4H-SiC", "host": "Ge", "guest": "Zn", "share": 0.5, "nitrogen": 0}, "what": "one periodic stack of amorphous GeZnO₃ and 4H-SiC(0001), with two interfaces", "formula": "Zn23C120Ge23H24O81Si120", "method": "Quenched from the melt with the learned potential PET-MAD, and partly relaxed in r²SCAN with the channel's inner planes held. The barriers use this stack's line-up, HSE06 edges for the channel, and dielectric-dependent PBE0 edges for the vibrating glass. The channel is two mirrored halves, whose backs are capped with hydrogen and face each other across a gap.", "check_against_measurements": {"summary": "Barriers for holes were compared with 18 photoemission values from three groups, mostly of simple oxides on GaN. A change of insulator within one group's values was 0.63 eV off, against 1.03 eV for predicting no change, but among the metal oxides alone it was hardly better than predicting no change. Barriers for electrons failed the same check (1.6 eV off, no better than no change), and oxynitrides, the interface's own dipole and the other properties are unchecked.", "properties": {"barrier for holes": {"bar": "missed, with an error in a change of 0.63 eV, where 0.5 was allowed and predicting no change gives 1.03", "least_change_taken_as_resolved": "0.65 eV"}}, "failed": {"barrier for electrons": "an error in a change of 1.63 eV, against a bar of 0.50 and 1.60 for predicting no change"}}, "known_limit": "Against 12 measured cases on GaN and SiC, ten of this method's conduction edges were within about 0.8 eV, as often high as low. MgO's was about 3 eV too low, and that of an oxide of Al and Ti 1.5 eV too high. So a change in the barrier for electrons between insulators was no better than predicting none.", "caveats": ["By our own rule, a cell is partly crystallised if its cations' strongest Bragg peak is over half a perfect crystal's. Glassy ones have 0.15 to 0.4 of it, and some lie between.", "The hybrid's gaps of these glasses can miss those of real films by about 2 eV either way. Silica's is 9.9 eV against a measured 8.9 (Afanas'ev and Stesmans, 2000), and MgO's barriers on GaN are 2.3 eV for holes and 0.1 for electrons, against a measured 1.2 and 2.8 (Supardan and colleagues, 2019)."], "quench_ps": 14.1, "partly_crystallised": false, "strongest_bragg_peak_of_the_cations": 0.249, "barriers_ev": {"electrons": -1.183, "holes": 2.863}, "r2scan_gap_at_one_k_point_ev": 1.264, "largest_force_left_ev_angstrom": 0.217, "structure_from_learned_potential": {"lattice_angstrom": [[9.228, 5.328, 0.0], [-9.228, 5.328, 0.0], [0.0, 0.0, 46.566]], "sites_fractional": [["Si", 0.0009, 0.5061, 0.5882], ["Si", 0.1667, 0.8347, 0.5876], ["Si", 0.9959, 0.0014, 0.5871], ["Si", 0.1651, 0.3339, 0.5885], ["Si", 0.3318, 0.6648, 0.5899], ["Si", 0.3344, 0.168, 0.5881], ["Si", 0.4957, 0.4978, 0.5898], ["Si", 0.6638, 0.8342, 0.5893], ["Si", 0.5029, 0.0021, 0.5895], ["Si", 0.6686, 0.3397, 0.5884], ["Si", 0.8363, 0.6707, 0.5877], ["Si", 0.8351, 0.1678, 0.5895], ["C", 0.1683, 0.6691, 0.5748], ["C", 0.3347, 0.0009, 0.5754], ["C", 0.1662, 0.1674, 0.575], ["C", 0.3321, 0.4995, 0.5752], ["C", 0.4979, 0.8331, 0.5757], ["C", 0.4993, 0.3346, 0.5748], ["C", 0.6656, 0.6665, 0.5762], ["C", 0.83, 0.0003, 0.5745], ["C", 0.6691, 0.1703, 0.5758], ["C", 0.8349, 0.5041, 0.5745], ["C", 0.0008, 0.8365, 0.5742], ["C", 0.9995, 0.3366, 0.5756], ["Si", 0.1674, 0.6671, 0.5345], ["Si", 0.3338, 0.0, 0.5347], ["Si", 0.1668, 0.167, 0.5345], ["Si", 0.3332, 0.4998, 0.5348], ["Si", 0.4994, 0.8332, 0.535], ["Si", 0.4997, 0.3337, 0.5346], ["Si", 0.6661, 0.6664, 0.535], ["Si", 0.8322, 0.9999, 0.5344], ["Si", 0.6672, 0.1672, 0.535], ["Si", 0.8335, 0.5005, 0.5343], ["Si", 1.0, 0.8338, 0.5341], ["Si", 0.9997, 0.3339, 0.5348], ["C", 0.1667, 0.5, 0.521], ["C", 0.3333, 0.8333, 0.521], ["C", 0.1667, 1.0, 0.521], ["C", 0.3333, 0.3333, 0.521], ["C", 0.5, 0.6667, 0.521], ["C", 0.5, 0.1667, 0.521], ["C", 0.6667, 0.5, 0.521], ["C", 0.8333, 0.8333, 0.521], ["C", 0.6667, 1.0, 0.521], ["C", 0.8333, 0.3333, 0.521], ["C", 0.0, 0.6667, 0.521], ["C", 0.0, 0.1667, 0.521], ["Si", 0.1667, 0.5, 0.4804], ["Si", 0.3333, 0.8333, 0.4804], ["Si", 0.1667, 1.0, 0.4804], ["Si", 0.3333, 0.3333, 0.4804], ["Si", 0.5, 0.6667, 0.4804], ["Si", 0.5, 0.1667, 0.4804], ["Si", 0.6667, 0.5, 0.4804], ["Si", 0.8333, 0.8333, 0.4804], ["Si", 0.6667, 1.0, 0.4804], ["Si", 0.8333, 0.3333, 0.4804], ["Si", 0.0, 0.6667, 0.4804], ["Si", 0.0, 0.1667, 0.4804], ["C", 0.1667, 0.6667, 0.4668], ["C", 0.3333, 0.0, 0.4668], ["C", 0.1667, 0.1667, 0.4668], ["C", 0.3333, 0.5, 0.4668], ["C", 0.5, 0.8333, 0.4668], ["C", 0.5, 0.3333, 0.4668], ["C", 0.6667, 0.6667, 0.4668], ["C", 0.8333, 0.0, 0.4668], ["C", 0.6667, 0.1667, 0.4668], ["C", 0.8333, 0.5, 0.4668], ["C", 0.0, 0.8333, 0.4668], ["C", 0.0, 0.3333, 0.4668], ["Si", 0.1667, 0.6667, 0.4263], ["Si", 0.3333, 0.0, 0.4263], ["Si", 0.1667, 0.1667, 0.4263], ["Si", 0.3333, 0.5, 0.4263], ["Si", 0.5, 0.8333, 0.4263], ["Si", 0.5, 0.3333, 0.4263], ["Si", 0.6667, 0.6667, 0.4263], ["Si", 0.8333, 0.0, 0.4263], ["Si", 0.6667, 0.1667, 0.4263], ["Si", 0.8333, 0.5, 0.4263], ["Si", 0.0, 0.8333, 0.4263], ["Si", 0.0, 0.3333, 0.4263], ["C", 1.0, 0.5, 0.4129], ["C", 0.1667, 0.8333, 0.4129], ["C", 0.0, 0.0, 0.4129], ["C", 0.1667, 0.3333, 0.4129], ["C", 0.3333, 0.6667, 0.4129], ["C", 0.3333, 0.1667, 0.4129], ["C", 0.5, 0.5, 0.4129], ["C", 0.6667, 0.8333, 0.4129], ["C", 0.5, 1.0, 0.4129], ["C", 0.6667, 0.3333, 0.4129], ["C", 0.8333, 0.6667, 0.4129], ["C", 0.8333, 0.1667, 0.4129], ["Si", 1.0, 0.5, 0.3722], ["Si", 0.1667, 0.8333, 0.3722], ["Si", 0.0, 0.0, 0.3722], ["Si", 0.1667, 0.3333, 0.3722], ["Si", 0.3333, 0.6667, 0.3722], ["Si", 0.3333, 0.1667, 0.3722], ["Si", 0.5, 0.5, 0.3722], ["Si", 0.6667, 0.8333, 0.3722], ["Si", 0.5, 1.0, 0.3722], ["Si", 0.6667, 0.3333, 0.3722], ["Si", 0.8333, 0.6667, 0.3722], ["Si", 0.8333, 0.1667, 0.3722], ["C", 0.1667, 0.6667, 0.3587], ["C", 0.3333, 0.0, 0.3587], ["C", 0.1667, 0.1667, 0.3587], ["C", 0.3333, 0.5, 0.3587], ["C", 0.5, 0.8333, 0.3587], ["C", 0.5, 0.3333, 0.3587], ["C", 0.6667, 0.6667, 0.3587], ["C", 0.8333, 0.0, 0.3587], ["C", 0.6667, 0.1667, 0.3587], ["C", 0.8333, 0.5, 0.3587], ["C", 0.0, 0.8333, 0.3587], ["C", 0.0, 0.3333, 0.3587], ["H", 0.1667, 0.6667, 0.3357], ["H", 0.3333, 0.0, 0.3357], ["H", 0.1667, 0.1667, 0.3357], ["H", 0.3333, 0.5, 0.3357], ["H", 0.5, 0.8333, 0.3357], ["H", 0.5, 0.3333, 0.3357], ["H", 0.6667, 0.6667, 0.3357], ["H", 0.8333, 0.0, 0.3357], ["H", 0.6667, 0.1667, 0.3357], ["H", 0.8333, 0.5, 0.3357], ["H", 0.0, 0.8333, 0.3357], ["H", 0.0, 0.3333, 0.3357], ["Si", 0.0021, 0.5029, 0.9992], ["Si", 0.1711, 0.8342, 0.9992], ["Si", 0.0026, 0.005, 1.0], ["Si", 0.1694, 0.3371, 0.0011], ["Si", 0.334, 0.672, 0.9986], ["Si", 0.3356, 0.169, 0.0007], ["Si", 0.5049, 0.5045, 0.0002], ["Si", 0.668, 0.8355, 0.0011], ["Si", 0.5003, 0.9988, 0.9981], ["Si", 0.6713, 0.3357, 0.0002], ["Si", 0.8345, 0.668, 0.9996], ["Si", 0.8406, 0.1685, 0.9999], ["C", 0.1686, 0.6689, 0.0134], ["C", 0.336, 0.0014, 0.0132], ["C", 0.1689, 0.1689, 0.0142], ["C", 0.3376, 0.5055, 0.0124], ["C", 0.5011, 0.8353, 0.0133], ["C", 0.5031, 0.3365, 0.0133], ["C", 0.6693, 0.6691, 0.0142], ["C", 0.8356, 0.0011, 0.0138], ["C", 0.6691, 0.1657, 0.012], ["C", 0.8351, 0.5029, 0.0137], ["C", 0.0033, 0.8359, 0.0118], ["C", 0.0022, 0.336, 0.0142], ["Si", 0.167, 0.6671, 0.0537], ["Si", 0.3339, 0.9998, 0.0537], ["Si", 0.1667, 0.1667, 0.0543], ["Si", 0.3342, 0.5015, 0.0537], ["Si", 0.4997, 0.8338, 0.0538], ["Si", 0.5006, 0.3341, 0.054], ["Si", 0.667, 0.6667, 0.0543], ["Si", 0.8339, 0.0004, 0.0542], ["Si", 0.6669, 0.166, 0.0534], ["Si", 0.8337, 0.5006, 0.0539], ["Si", 0.0008, 0.8337, 0.0534], ["Si", 0.0001, 0.3338, 0.0541], ["C", 0.1667, 0.5, 0.0675], ["C", 0.3333, 0.8333, 0.0675], ["C", 0.1667, 1.0, 0.0675], ["C", 0.3333, 0.3333, 0.0675], ["C", 0.5, 0.6667, 0.0675], ["C", 0.5, 0.1667, 0.0675], ["C", 0.6667, 0.5, 0.0675], ["C", 0.8333, 0.8333, 0.0675], ["C", 0.6667, 1.0, 0.0675], ["C", 0.8333, 0.3333, 0.0675], ["C", 0.0, 0.6667, 0.0675], ["C", 0.0, 0.1667, 0.0675], ["Si", 0.1667, 0.5, 0.1081], ["Si", 0.3333, 0.8333, 0.1081], ["Si", 0.1667, 1.0, 0.1081], ["Si", 0.3333, 0.3333, 0.1081], ["Si", 0.5, 0.6667, 0.1081], ["Si", 0.5, 0.1667, 0.1081], ["Si", 0.6667, 0.5, 0.1081], ["Si", 0.8333, 0.8333, 0.1081], ["Si", 0.6667, 1.0, 0.1081], ["Si", 0.8333, 0.3333, 0.1081], ["Si", 0.0, 0.6667, 0.1081], ["Si", 0.0, 0.1667, 0.1081], ["C", 0.1667, 0.6667, 0.1217], ["C", 0.3333, 0.0, 0.1217], ["C", 0.1667, 0.1667, 0.1217], ["C", 0.3333, 0.5, 0.1217], ["C", 0.5, 0.8333, 0.1217], ["C", 0.5, 0.3333, 0.1217], ["C", 0.6667, 0.6667, 0.1217], ["C", 0.8333, 0.0, 0.1217], ["C", 0.6667, 0.1667, 0.1217], ["C", 0.8333, 0.5, 0.1217], ["C", 0.0, 0.8333, 0.1217], ["C", 0.0, 0.3333, 0.1217], ["Si", 0.1667, 0.6667, 0.1622], ["Si", 0.3333, 0.0, 0.1622], ["Si", 0.1667, 0.1667, 0.1622], ["Si", 0.3333, 0.5, 0.1622], ["Si", 0.5, 0.8333, 0.1622], ["Si", 0.5, 0.3333, 0.1622], ["Si", 0.6667, 0.6667, 0.1622], ["Si", 0.8333, 0.0, 0.1622], ["Si", 0.6667, 0.1667, 0.1622], ["Si", 0.8333, 0.5, 0.1622], ["Si", 0.0, 0.8333, 0.1622], ["Si", 0.0, 0.3333, 0.1622], ["C", 1.0, 0.5, 0.1756], ["C", 0.1667, 0.8333, 0.1756], ["C", 0.0, 0.0, 0.1756], ["C", 0.1667, 0.3333, 0.1756], ["C", 0.3333, 0.6667, 0.1756], ["C", 0.3333, 0.1667, 0.1756], ["C", 0.5, 0.5, 0.1756], ["C", 0.6667, 0.8333, 0.1756], ["C", 0.5, 1.0, 0.1756], ["C", 0.6667, 0.3333, 0.1756], ["C", 0.8333, 0.6667, 0.1756], ["C", 0.8333, 0.1667, 0.1756], ["Si", 1.0, 0.5, 0.2163], ["Si", 0.1667, 0.8333, 0.2163], ["Si", 0.0, 0.0, 0.2163], ["Si", 0.1667, 0.3333, 0.2163], ["Si", 0.3333, 0.6667, 0.2163], ["Si", 0.3333, 0.1667, 0.2163], ["Si", 0.5, 0.5, 0.2163], ["Si", 0.6667, 0.8333, 0.2163], ["Si", 0.5, 1.0, 0.2163], ["Si", 0.6667, 0.3333, 0.2163], ["Si", 0.8333, 0.6667, 0.2163], ["Si", 0.8333, 0.1667, 0.2163], ["C", 0.1667, 0.6667, 0.2298], ["C", 0.3333, 0.0, 0.2298], ["C", 0.1667, 0.1667, 0.2298], ["C", 0.3333, 0.5, 0.2298], ["C", 0.5, 0.8333, 0.2298], ["C", 0.5, 0.3333, 0.2298], ["C", 0.6667, 0.6667, 0.2298], ["C", 0.8333, 0.0, 0.2298], ["C", 0.6667, 0.1667, 0.2298], ["C", 0.8333, 0.5, 0.2298], ["C", 0.0, 0.8333, 0.2298], ["C", 0.0, 0.3333, 0.2298], ["H", 0.1667, 0.6667, 0.2528], ["H", 0.3333, 0.0, 0.2528], ["H", 0.1667, 0.1667, 0.2528], ["H", 0.3333, 0.5, 0.2528], ["H", 0.5, 0.8333, 0.2528], ["H", 0.5, 0.3333, 0.2528], ["H", 0.6667, 0.6667, 0.2528], ["H", 0.8333, 0.0, 0.2528], ["H", 0.6667, 0.1667, 0.2528], ["H", 0.8333, 0.5, 0.2528], ["H", 0.0, 0.8333, 0.2528], ["H", 0.0, 0.3333, 0.2528], ["O", 0.2675, 0.6309, 0.8461], ["Zn", 0.8285, 0.6895, 0.7567], ["Zn", 0.5172, 0.1834, 0.6418], ["Zn", 0.2028, 0.4163, 0.8401], ["Ge", 0.3754, 0.6571, 0.8794], ["O", 0.7868, 0.2954, 0.759], ["O", 0.2438, 0.4379, 0.7937], ["O", 0.1006, 0.2066, 0.8371], ["O", 0.4503, 0.5335, 0.7361], ["O", 0.9811, 0.4719, 0.7196], ["O", 0.5527, 0.7668, 0.8625], ["O", 0.7485, 0.2997, 0.9048], ["O", 0.1866, 0.7941, 0.8005], ["Ge", 0.4808, 0.2868, 0.8181], ["Ge", 0.5827, 0.2801, 0.6977], ["O", 0.7872, 0.1129, 0.7206], ["Ge", 0.0124, 0.6788, 0.6449], ["O", 0.4863, 0.3472, 0.8525], ["Zn", 0.7067, 0.8737, 0.8942], ["Zn", 0.6523, 0.0119, 0.6543], ["O", 0.3784, 0.7636, 0.9084], ["Zn", 0.1822, 0.0242, 0.9422], ["O", 0.4866, 0.4918, 0.6251], ["O", 0.3318, 0.6877, 0.9635], ["O", 0.8612, 0.5488, 0.6676], ["O", 0.015, 0.8388, 0.6673], ["O", 0.7668, 0.9813, 0.8249], ["Ge", 0.3388, 0.8358, 0.9432], ["O", 0.6556, 0.6676, 0.6707], ["O", 0.4655, 0.9009, 0.8209], ["Ge", 0.0148, 0.7691, 0.8114], ["Ge", 0.1654, 0.0845, 0.8394], ["Ge", 0.8868, 0.5396, 0.7044], ["O", 0.8212, 0.6733, 0.9641], ["O", 0.6582, 0.8334, 0.6243], ["Zn", 0.6181, 0.6157, 0.7096], ["O", 0.5134, 0.014, 0.6244], ["O", 0.5033, 0.3964, 0.7874], ["O", 0.5671, 0.9705, 0.7623], ["Ge", 0.8705, 0.2414, 0.8926], ["Zn", 0.4895, 0.6815, 0.6506], ["O", 0.0094, 0.0234, 0.9645], ["Ge", 0.3076, 0.7888, 0.6901], ["O", 0.1857, 0.8421, 0.9634], ["O", 0.3115, 0.4711, 0.879], ["O", 0.6731, 0.3347, 0.9652], ["Ge", 0.0358, 0.1988, 0.9454], ["Zn", 0.9195, 0.1586, 0.8146], ["Ge", 0.6024, 0.3102, 0.8798], ["O", 0.5705, 0.7258, 0.7975], ["O", 0.8452, 0.1606, 0.6246], ["O", 0.3031, 0.9608, 0.9186], ["O", 0.1713, 0.3376, 0.9663], ["Zn", 0.8362, 0.9634, 0.71], ["O", 0.7466, 0.4283, 0.8571], ["O", 0.4872, 0.9819, 0.9626], ["O", 0.1533, 0.8332, 0.6232], ["Zn", 0.0571, 0.0177, 0.7627], ["Zn", 0.4459, 0.5401, 0.7813], ["O", 0.906, 0.3645, 0.8132], ["O", 0.6141, 0.2463, 0.8064], ["Ge", 0.6745, 0.6837, 0.9489], ["O", 0.8534, 0.6802, 0.6235], ["O", 0.2499, 0.8584, 0.8616], ["O", 0.9875, 0.3738, 0.866], ["O", 0.3244, 0.5045, 0.6783], ["Zn", 0.5092, 0.3233, 0.9467], ["O", 0.243, 0.1047, 0.8743], ["Ge", 0.9131, 0.4595, 0.8457], ["Zn", 0.6295, 0.8377, 0.7617], ["Zn", 0.3021, 0.3001, 0.8964], ["Ge", 0.3044, 0.5229, 0.7153], ["O", 0.8354, 0.011, 0.6693], ["O", 0.3014, 0.6845, 0.7204], ["O", 0.6681, 0.3561, 0.623], ["O", 0.0092, 0.3195, 0.6694], ["O", 0.528, 0.1788, 0.7312], ["O", 0.1543, 0.3256, 0.6238], ["Zn", 0.1553, 0.4973, 0.6494], ["Zn", 0.4377, 0.2561, 0.7563], ["O", 0.2583, 0.9183, 0.7029], ["Zn", 0.8166, 0.8338, 0.6487], ["O", 0.6699, 0.7048, 0.9127], ["O", 0.153, 0.3728, 0.7322], ["O", 0.3404, 0.1746, 0.9658], ["O", 0.3251, 0.6484, 0.6246], ["Ge", 0.3398, 0.0113, 0.8824], ["O", 0.9653, 0.8379, 0.7816], ["O", 0.0307, 0.9923, 0.7206], ["O", 0.0286, 0.9063, 0.8355], ["O", 0.697, 0.4578, 0.7147], ["O", 0.666, 0.8265, 0.9658], ["O", 0.4758, 0.8445, 0.6749], ["O", 0.7334, 0.7855, 0.7361], ["O", 0.2414, 0.1985, 0.7588], ["Ge", 0.0755, 0.8764, 0.7034], ["O", 0.9863, 0.0023, 0.6224], ["O", 0.9971, 0.506, 0.9652], ["O", 0.3369, 0.1647, 0.6235], ["O", 0.4998, 0.3351, 0.9068], ["O", 0.808, 0.0648, 0.8848], ["O", 0.525, 0.5155, 0.9638], ["O", 0.952, 0.7113, 0.7213], ["Ge", 0.2856, 0.7937, 0.8301], ["O", 0.8621, 0.171, 0.9647], ["Zn", 0.3206, 0.3356, 0.654], ["Ge", 0.7777, 0.3781, 0.7901], ["Ge", 0.1606, 0.3053, 0.767], ["Zn", 0.9558, 0.2923, 0.7084], ["O", 0.1412, 0.1581, 0.6659], ["Ge", 0.9908, 0.1687, 0.6496], ["Zn", 0.6612, 0.5087, 0.6478], ["O", 0.994, 0.3054, 0.9209], ["O", 0.1492, 0.6716, 0.6695], ["O", 0.3077, 0.1269, 0.8146], ["O", 0.9987, 0.6438, 0.8392], ["O", 0.8341, 0.562, 0.7868], ["O", 0.6352, 0.1836, 0.6761], ["Ge", 0.5939, 0.847, 0.8262], ["Ge", 0.6665, 0.1271, 0.744], ["O", 0.1422, 0.1625, 0.9204], ["Zn", 0.8453, 0.3538, 0.945], ["Zn", 0.1591, 0.0146, 0.6429], ["O", 0.9891, 0.1602, 0.7755], ["O", 0.52, 0.1198, 0.8726], ["O", 0.0095, 0.5304, 0.6234], ["O", 0.4836, 0.3251, 0.6747]]}, "structure_after_r2scan": {"lattice_angstrom": [[9.228, 5.328, 0.0], [-9.228, 5.328, 0.0], [0.0, 0.0, 46.566]], "sites_fractional": [["Si", 0.9988, 0.5011, 0.5877], ["Si", 0.1647, 0.8303, 0.5876], ["Si", 0.9942, 0.9972, 0.5868], ["Si", 0.1634, 0.3294, 0.5881], ["Si", 0.3298, 0.6608, 0.5896], ["Si", 0.3318, 0.1637, 0.588], ["Si", 0.4938, 0.4933, 0.5895], ["Si", 0.6619, 0.8303, 0.589], ["Si", 0.5004, 0.9977, 0.5896], ["Si", 0.6657, 0.3341, 0.5886], ["Si", 0.8344, 0.666, 0.5875], ["Si", 0.8331, 0.1633, 0.5893], ["C", 0.1664, 0.6654, 0.5748], ["C", 0.3328, 0.9972, 0.5756], ["C", 0.1643, 0.1635, 0.5749], ["C", 0.3305, 0.4959, 0.5751], ["C", 0.4963, 0.8298, 0.5757], ["C", 0.4976, 0.3306, 0.5749], ["C", 0.6641, 0.663, 0.5763], ["C", 0.8285, 0.9965, 0.5745], ["C", 0.667, 0.1662, 0.5761], ["C", 0.8321, 0.4992, 0.5746], ["C", 0.999, 0.8325, 0.5743], ["C", 0.9978, 0.3324, 0.5756], ["Si", 0.1672, 0.6666, 0.5344], ["Si", 0.3335, 0.9993, 0.5347], ["Si", 0.1666, 0.1664, 0.5344], ["Si", 0.3329, 0.4992, 0.5347], ["Si", 0.4991, 0.8327, 0.535], ["Si", 0.4994, 0.3329, 0.5345], ["Si", 0.666, 0.6658, 0.535], ["Si", 0.8319, 0.9993, 0.5343], ["Si", 0.667, 0.1665, 0.535], ["Si", 0.8329, 0.4996, 0.5342], ["Si", 0.9998, 0.8332, 0.534], ["Si", 0.9994, 0.3332, 0.5347], ["C", 0.1667, 0.5, 0.521], ["C", 0.3333, 0.8333, 0.521], ["C", 0.1667, 1.0, 0.521], ["C", 0.3333, 0.3333, 0.521], ["C", 0.5, 0.6667, 0.521], ["C", 0.5, 0.1667, 0.521], ["C", 0.6667, 0.5, 0.521], ["C", 0.8333, 0.8333, 0.521], ["C", 0.6667, 1.0, 0.521], ["C", 0.8333, 0.3333, 0.521], ["C", 0.0, 0.6667, 0.521], ["C", 0.0, 0.1667, 0.521], ["Si", 0.1667, 0.5, 0.4804], ["Si", 0.3333, 0.8333, 0.4804], ["Si", 0.1667, 1.0, 0.4804], ["Si", 0.3333, 0.3333, 0.4804], ["Si", 0.5, 0.6667, 0.4804], ["Si", 0.5, 0.1667, 0.4804], ["Si", 0.6667, 0.5, 0.4804], ["Si", 0.8333, 0.8333, 0.4804], ["Si", 0.6667, 1.0, 0.4804], ["Si", 0.8333, 0.3333, 0.4804], ["Si", 0.0, 0.6667, 0.4804], ["Si", 0.0, 0.1667, 0.4804], ["C", 0.1667, 0.6667, 0.4668], ["C", 0.3333, 0.0, 0.4668], ["C", 0.1667, 0.1667, 0.4668], ["C", 0.3333, 0.5, 0.4668], ["C", 0.5, 0.8333, 0.4668], ["C", 0.5, 0.3333, 0.4668], ["C", 0.6667, 0.6667, 0.4668], ["C", 0.8333, 0.0, 0.4668], ["C", 0.6667, 0.1667, 0.4668], ["C", 0.8333, 0.5, 0.4668], ["C", 0.0, 0.8333, 0.4668], ["C", 0.0, 0.3333, 0.4668], ["Si", 0.1667, 0.6667, 0.4263], ["Si", 0.3333, 0.0, 0.4263], ["Si", 0.1667, 0.1667, 0.4263], ["Si", 0.3333, 0.5, 0.4263], ["Si", 0.5, 0.8333, 0.4263], ["Si", 0.5, 0.3333, 0.4263], ["Si", 0.6667, 0.6667, 0.4263], ["Si", 0.8333, 0.0, 0.4263], ["Si", 0.6667, 0.1667, 0.4263], ["Si", 0.8333, 0.5, 0.4263], ["Si", 0.0, 0.8333, 0.4263], ["Si", 0.0, 0.3333, 0.4263], ["C", 1.0, 0.5, 0.4129], ["C", 0.1667, 0.8333, 0.4129], ["C", 0.0, 0.0, 0.4129], ["C", 0.1667, 0.3333, 0.4129], ["C", 0.3333, 0.6667, 0.4129], ["C", 0.3333, 0.1667, 0.4129], ["C", 0.5, 0.5, 0.4129], ["C", 0.6667, 0.8333, 0.4129], ["C", 0.5, 1.0, 0.4129], ["C", 0.6667, 0.3333, 0.4129], ["C", 0.8333, 0.6667, 0.4129], ["C", 0.8333, 0.1667, 0.4129], ["Si", 1.0, 0.5, 0.3722], ["Si", 0.1667, 0.8333, 0.3722], ["Si", 0.0, 0.0, 0.3722], ["Si", 0.1667, 0.3333, 0.3722], ["Si", 0.3333, 0.6667, 0.3722], ["Si", 0.3333, 0.1667, 0.3722], ["Si", 0.5, 0.5, 0.3722], ["Si", 0.6667, 0.8333, 0.3722], ["Si", 0.5, 1.0, 0.3722], ["Si", 0.6667, 0.3333, 0.3722], ["Si", 0.8333, 0.6667, 0.3722], ["Si", 0.8333, 0.1667, 0.3722], ["C", 0.1667, 0.6667, 0.3587], ["C", 0.3333, 0.0, 0.3587], ["C", 0.1667, 0.1667, 0.3587], ["C", 0.3333, 0.5, 0.3587], ["C", 0.5, 0.8333, 0.3587], ["C", 0.5, 0.3333, 0.3587], ["C", 0.6667, 0.6667, 0.3587], ["C", 0.8333, 0.0, 0.3587], ["C", 0.6667, 0.1667, 0.3587], ["C", 0.8333, 0.5, 0.3587], ["C", 0.0, 0.8333, 0.3587], ["C", 0.0, 0.3333, 0.3587], ["H", 0.1667, 0.6667, 0.3357], ["H", 0.3333, 0.0, 0.3357], ["H", 0.1667, 0.1667, 0.3357], ["H", 0.3333, 0.5, 0.3357], ["H", 0.5, 0.8333, 0.3357], ["H", 0.5, 0.3333, 0.3357], ["H", 0.6667, 0.6667, 0.3357], ["H", 0.8333, 0.0, 0.3357], ["H", 0.6667, 0.1667, 0.3357], ["H", 0.8333, 0.5, 0.3357], ["H", 0.0, 0.8333, 0.3357], ["H", 0.0, 0.3333, 0.3357], ["Si", 0.0019, 0.503, 0.9993], ["Si", 0.17, 0.834, 0.9998], ["Si", 0.0008, 0.0037, 0.0006], ["Si", 0.1679, 0.3363, 0.0009], ["Si", 0.333, 0.6717, 0.9987], ["Si", 0.3339, 0.1682, 0.0008], ["Si", 0.5037, 0.5042, 0.0004], ["Si", 0.6668, 0.8353, 0.0013], ["Si", 0.4998, 0.9994, 0.9987], ["Si", 0.6709, 0.3353, 0.0005], ["Si", 0.8338, 0.6678, 0.9998], ["Si", 0.839, 0.1679, 0.0004], ["C", 0.1679, 0.6684, 0.0135], ["C", 0.3353, 0.0016, 0.0134], ["C", 0.1678, 0.1687, 0.0142], ["C", 0.3362, 0.5047, 0.0121], ["C", 0.5003, 0.8351, 0.0133], ["C", 0.5022, 0.3359, 0.0131], ["C", 0.6683, 0.6689, 0.0141], ["C", 0.8341, 0.0005, 0.014], ["C", 0.6686, 0.1659, 0.0122], ["C", 0.8348, 0.5028, 0.0136], ["C", 0.0023, 0.8354, 0.0121], ["C", 0.0017, 0.3359, 0.0141], ["Si", 0.1669, 0.6669, 0.0538], ["Si", 0.3337, 0.9999, 0.0539], ["Si", 0.1666, 0.1667, 0.0543], ["Si", 0.3338, 0.5013, 0.0536], ["Si", 0.4996, 0.8336, 0.0539], ["Si", 0.5004, 0.334, 0.054], ["Si", 0.6668, 0.6666, 0.0543], ["Si", 0.8335, 0.0002, 0.0543], ["Si", 0.6668, 0.1659, 0.0536], ["Si", 0.8336, 0.5006, 0.0539], ["Si", 0.0006, 0.8335, 0.0536], ["Si", 0.0, 0.3338, 0.0541], ["C", 0.1667, 0.5, 0.0675], ["C", 0.3333, 0.8333, 0.0675], ["C", 0.1667, 1.0, 0.0675], ["C", 0.3333, 0.3333, 0.0675], ["C", 0.5, 0.6667, 0.0675], ["C", 0.5, 0.1667, 0.0675], ["C", 0.6667, 0.5, 0.0675], ["C", 0.8333, 0.8333, 0.0675], ["C", 0.6667, 1.0, 0.0675], ["C", 0.8333, 0.3333, 0.0675], ["C", 0.0, 0.6667, 0.0675], ["C", 0.0, 0.1667, 0.0675], ["Si", 0.1667, 0.5, 0.1081], ["Si", 0.3333, 0.8333, 0.1081], ["Si", 0.1667, 1.0, 0.1081], ["Si", 0.3333, 0.3333, 0.1081], ["Si", 0.5, 0.6667, 0.1081], ["Si", 0.5, 0.1667, 0.1081], ["Si", 0.6667, 0.5, 0.1081], ["Si", 0.8333, 0.8333, 0.1081], ["Si", 0.6667, 1.0, 0.1081], ["Si", 0.8333, 0.3333, 0.1081], ["Si", 0.0, 0.6667, 0.1081], ["Si", 0.0, 0.1667, 0.1081], ["C", 0.1667, 0.6667, 0.1217], ["C", 0.3333, 0.0, 0.1217], ["C", 0.1667, 0.1667, 0.1217], ["C", 0.3333, 0.5, 0.1217], ["C", 0.5, 0.8333, 0.1217], ["C", 0.5, 0.3333, 0.1217], ["C", 0.6667, 0.6667, 0.1217], ["C", 0.8333, 0.0, 0.1217], ["C", 0.6667, 0.1667, 0.1217], ["C", 0.8333, 0.5, 0.1217], ["C", 0.0, 0.8333, 0.1217], ["C", 0.0, 0.3333, 0.1217], ["Si", 0.1667, 0.6667, 0.1622], ["Si", 0.3333, 0.0, 0.1622], ["Si", 0.1667, 0.1667, 0.1622], ["Si", 0.3333, 0.5, 0.1622], ["Si", 0.5, 0.8333, 0.1622], ["Si", 0.5, 0.3333, 0.1622], ["Si", 0.6667, 0.6667, 0.1622], ["Si", 0.8333, 0.0, 0.1622], ["Si", 0.6667, 0.1667, 0.1622], ["Si", 0.8333, 0.5, 0.1622], ["Si", 0.0, 0.8333, 0.1622], ["Si", 0.0, 0.3333, 0.1622], ["C", 1.0, 0.5, 0.1756], ["C", 0.1667, 0.8333, 0.1756], ["C", 0.0, 0.0, 0.1756], ["C", 0.1667, 0.3333, 0.1756], ["C", 0.3333, 0.6667, 0.1756], ["C", 0.3333, 0.1667, 0.1756], ["C", 0.5, 0.5, 0.1756], ["C", 0.6667, 0.8333, 0.1756], ["C", 0.5, 1.0, 0.1756], ["C", 0.6667, 0.3333, 0.1756], ["C", 0.8333, 0.6667, 0.1756], ["C", 0.8333, 0.1667, 0.1756], ["Si", 1.0, 0.5, 0.2163], ["Si", 0.1667, 0.8333, 0.2163], ["Si", 0.0, 0.0, 0.2163], ["Si", 0.1667, 0.3333, 0.2163], ["Si", 0.3333, 0.6667, 0.2163], ["Si", 0.3333, 0.1667, 0.2163], ["Si", 0.5, 0.5, 0.2163], ["Si", 0.6667, 0.8333, 0.2163], ["Si", 0.5, 1.0, 0.2163], ["Si", 0.6667, 0.3333, 0.2163], ["Si", 0.8333, 0.6667, 0.2163], ["Si", 0.8333, 0.1667, 0.2163], ["C", 0.1667, 0.6667, 0.2298], ["C", 0.3333, 0.0, 0.2298], ["C", 0.1667, 0.1667, 0.2298], ["C", 0.3333, 0.5, 0.2298], ["C", 0.5, 0.8333, 0.2298], ["C", 0.5, 0.3333, 0.2298], ["C", 0.6667, 0.6667, 0.2298], ["C", 0.8333, 0.0, 0.2298], ["C", 0.6667, 0.1667, 0.2298], ["C", 0.8333, 0.5, 0.2298], ["C", 0.0, 0.8333, 0.2298], ["C", 0.0, 0.3333, 0.2298], ["H", 0.1667, 0.6667, 0.2528], ["H", 0.3333, 0.0, 0.2528], ["H", 0.1667, 0.1667, 0.2528], ["H", 0.3333, 0.5, 0.2528], ["H", 0.5, 0.8333, 0.2528], ["H", 0.5, 0.3333, 0.2528], ["H", 0.6667, 0.6667, 0.2528], ["H", 0.8333, 0.0, 0.2528], ["H", 0.6667, 0.1667, 0.2528], ["H", 0.8333, 0.5, 0.2528], ["H", 0.0, 0.8333, 0.2528], ["H", 0.0, 0.3333, 0.2528], ["O", 0.2783, 0.628, 0.8479], ["Zn", 0.823, 0.6596, 0.7562], ["Zn", 0.5117, 0.172, 0.6426], ["Zn", 0.1646, 0.3975, 0.8544], ["Ge", 0.3891, 0.6602, 0.8813], ["O", 0.755, 0.1795, 0.7704], ["O", 0.2117, 0.4192, 0.7873], ["O", 0.0872, 0.2062, 0.8394], ["O", 0.4453, 0.5446, 0.7352], ["O", 0.8941, 0.3893, 0.7237], ["O", 0.5619, 0.7557, 0.8626], ["O", 0.7413, 0.3055, 0.9045], ["O", 0.2033, 0.7966, 0.8032], ["Ge", 0.4652, 0.2829, 0.8196], ["Ge", 0.5742, 0.2573, 0.6989], ["O", 0.7792, 0.0758, 0.7202], ["Ge", 0.0084, 0.6666, 0.6447], ["O", 0.4708, 0.3399, 0.8544], ["Zn", 0.7061, 0.8752, 0.895], ["Zn", 0.6476, 0.9958, 0.6532], ["O", 0.3979, 0.7785, 0.9083], ["Zn", 0.1743, 0.0174, 0.9436], ["O", 0.484, 0.4836, 0.6249], ["O", 0.3313, 0.6883, 0.9634], ["O", 0.8584, 0.5312, 0.6677], ["O", 0.0083, 0.8209, 0.6676], ["O", 0.7818, 0.9675, 0.825], ["Ge", 0.3407, 0.8389, 0.9442], ["O", 0.653, 0.6536, 0.6695], ["O", 0.4836, 0.9044, 0.8239], ["Ge", 0.0363, 0.7813, 0.8133], ["Ge", 0.1546, 0.087, 0.8418], ["Ge", 0.8705, 0.5091, 0.7045], ["O", 0.8213, 0.6737, 0.9642], ["O", 0.6548, 0.8272, 0.6243], ["Zn", 0.6078, 0.5908, 0.7077], ["O", 0.5085, 0.005, 0.6247], ["O", 0.4802, 0.3957, 0.7909], ["O", 0.5161, 0.8988, 0.7505], ["Ge", 0.8553, 0.2379, 0.8928], ["Zn", 0.4851, 0.6653, 0.6493], ["O", 0.0038, 0.0196, 0.965], ["Ge", 0.302, 0.7702, 0.6895], ["O", 0.1843, 0.8412, 0.9639], ["O", 0.306, 0.4719, 0.8858], ["O", 0.6732, 0.333, 0.9653], ["Ge", 0.027, 0.1928, 0.9462], ["Zn", 0.9078, 0.1477, 0.8087], ["Ge", 0.5917, 0.3058, 0.8804], ["O", 0.5624, 0.7148, 0.7974], ["O", 0.8419, 0.1517, 0.6246], ["O", 0.2975, 0.9552, 0.9192], ["O", 0.1663, 0.3341, 0.9659], ["Zn", 0.8301, 0.9307, 0.7092], ["O", 0.7237, 0.4079, 0.8537], ["O", 0.4883, 0.9853, 0.963], ["O", 0.1496, 0.8248, 0.6234], ["Zn", 0.0617, 0.9924, 0.7623], ["Zn", 0.4103, 0.5289, 0.791], ["O", 0.8776, 0.3357, 0.8133], ["O", 0.5681, 0.2175, 0.8009], ["Ge", 0.6742, 0.6837, 0.9494], ["O", 0.8502, 0.6706, 0.6236], ["O", 0.2453, 0.8518, 0.8619], ["O", 0.9738, 0.3793, 0.8667], ["O", 0.3245, 0.4893, 0.6767], ["Zn", 0.5085, 0.3219, 0.948], ["O", 0.2325, 0.0968, 0.8762], ["Ge", 0.8926, 0.4474, 0.8427], ["Zn", 0.5715, 0.7586, 0.7536], ["Zn", 0.2985, 0.2955, 0.9006], ["Ge", 0.2931, 0.5032, 0.7132], ["O", 0.8329, 0.9968, 0.6691], ["O", 0.2622, 0.648, 0.7184], ["O", 0.6628, 0.3451, 0.6234], ["O", 0.006, 0.3077, 0.6689], ["O", 0.5422, 0.1707, 0.7341], ["O", 0.1517, 0.317, 0.6235], ["Zn", 0.1504, 0.4838, 0.6476], ["Zn", 0.4494, 0.2427, 0.7616], ["O", 0.2575, 0.9025, 0.7022], ["Zn", 0.8123, 0.8227, 0.6477], ["O", 0.6727, 0.7069, 0.9131], ["O", 0.1447, 0.341, 0.7276], ["O", 0.3359, 0.1727, 0.9657], ["O", 0.3219, 0.6426, 0.6243], ["Ge", 0.331, 0.004, 0.8831], ["O", 0.9697, 0.8066, 0.7811], ["O", 0.0245, 0.9613, 0.7211], ["O", 0.0254, 0.9062, 0.8362], ["O", 0.6786, 0.4439, 0.7125], ["O", 0.665, 0.8264, 0.9659], ["O", 0.4724, 0.8243, 0.6759], ["O", 0.7316, 0.7525, 0.7351], ["O", 0.2512, 0.1804, 0.7562], ["Ge", 0.0721, 0.8493, 0.7033], ["O", 0.9837, 0.9945, 0.6223], ["O", 0.9997, 0.5065, 0.9651], ["O", 0.3318, 0.1583, 0.6236], ["O", 0.4967, 0.3361, 0.9081], ["O", 0.7843, 0.0625, 0.8831], ["O", 0.5241, 0.5153, 0.9638], ["O", 0.962, 0.6809, 0.7218], ["Ge", 0.3033, 0.7942, 0.8322], ["O", 0.8579, 0.1692, 0.9648], ["Zn", 0.3168, 0.3184, 0.653], ["Ge", 0.7487, 0.3229, 0.7866], ["Ge", 0.1618, 0.2814, 0.7627], ["Zn", 0.941, 0.2578, 0.7066], ["O", 0.1353, 0.1446, 0.6658], ["Ge", 0.9868, 0.1554, 0.6489], ["Zn", 0.6631, 0.5015, 0.6462], ["O", 0.9829, 0.2964, 0.9202], ["O", 0.1429, 0.6558, 0.6688], ["O", 0.291, 0.1237, 0.8166], ["O", 0.9779, 0.6297, 0.8358], ["O", 0.7899, 0.4921, 0.777], ["O", 0.6313, 0.164, 0.6776], ["Ge", 0.6059, 0.8392, 0.8259], ["Ge", 0.6443, 0.0711, 0.742], ["O", 0.1291, 0.1534, 0.9207], ["Zn", 0.8457, 0.3549, 0.9458], ["Zn", 0.1549, 0.0022, 0.6429], ["O", 0.9979, 0.1315, 0.7739], ["O", 0.5103, 0.1161, 0.8733], ["O", 0.0049, 0.5201, 0.623], ["O", 0.4609, 0.283, 0.676]]}, "definitions": "The barrier for holes is the channel's valence edge less the insulator's, and that for electrons is the insulator's conduction edge less the channel's. By our own rule, the glass's valence edge passes over one filled level for every 20 anions, which in oxides usually puts it 0.2 to 0.7 eV under the highest, and with nitrogen can put it further. Its conduction edge passes over up to as many empty levels that are spread over fewer than ten atoms.", "run_times": ["r²SCAN and HSE06 on the channel's crystal (8 atoms): 8 s on 16 vCPUs (Intel Xeon).", "melt, quench and vibrations of the glass with PET-MAD, 6 runs (125 atoms): 2,520 to 3,848 s each on 4 vCPUs (AMD EPYC).", "r²SCAN relaxation of the glass in the DFT code, 6 runs (125 atoms): 154 to 912 s each on 16 vCPUs (AMD EPYC, Intel Xeon).", "levels of the glass in the DFT code, once with HSE06 and twice with dielectric-dependent PBE0, 6 runs (125 atoms): 476 to 1,098 s each on 16 vCPUs (AMD EPYC, Intel Xeon).", "melt and quench of the insulator on the channel with PET-MAD, 10 runs (295 atoms): 1,031 to 1,804 s each on 16 vCPUs (AMD EPYC, Intel Xeon).", "r²SCAN relaxation of the stack in the DFT code, 10 runs (391 atoms): 221 to 898 s each on 16 vCPUs (AMD EPYC, Intel Xeon)."]}